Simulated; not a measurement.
{"formula": "RhPdZn4", "space_group": "C2/m", "property": "relaxed structure and formation energy", "method": {"name": "r²SCAN", "program": "dft", "known_error": "On alloys and other crystals with few anions or none in our tests, it missed measured formation enthalpies by 0.05 eV per atom and volumes by 1.5% on average. Its competing phases and elements may have used any of our builds. Put on one zero, their energies agreed within 0.13 meV per atom in nine of ten, but about one magnetic run in fifty ended in another state."}, "notes": ["The hull is built from a list of measured and predicted phases of these elements, in the same method. Most of those were relaxed by a learned potential and then loosely by DFT, which in a few left the potential's cell as it was.", "In our tests the cohesive energies of 22 transition metals missed by 0.4 eV per atom on average, and a compound carries its elements' errors in proportion.", "The states at the Fermi level are averaged over about 0.1 eV.", "A label such as Zn1 counts that element's sites, in the structure's order.", "The formation energy is relative to fcc Rh, fcc Pd (ferromagnetic in r²SCAN, unlike the real metal; the moments lower that metal by about 10 meV per Pd atom) and hcp Zn.", "Our list of phases has no other structure of this formula, so none was compared."], "structure": {"cell": {"a": 8.555, "b": 3.594, "c": 5.683, "beta": 109.39}, "sites": [["Rh", "2a", 0, 0, 0], ["Pd", "2c", 0, 0, 0.5], ["Zn", "4i", 0.3357, 0, 0.163], ["Zn", "4i", 0.3368, 0, 0.6733]], "relaxed_in": "r²SCAN", "before_relaxation": {"source": "a calculated one from the Alexandria database", "space_group": "C2/m", "cell": {"a": 8.489, "b": 3.7, "c": 5.737, "beta": 107.76}, "sites": [["Rh", "2a", 0, 0, 0], ["Pd", "2c", 0, 0, 0.5], ["Zn", "4i", 0.3359, 0, 0.1656], ["Zn", "4i", 0.3375, 0, 0.6766]]}}, "values": {"formation_energy_eV_per_atom": -0.391, "energy_above_hull_meV_per_atom": 64, "cohesive_energy_eV_per_atom": 2.96, "band_gap_eV": 0.0, "states_at_fermi_level_per_eV_per_atom": 0.29, "unenhanced_sommerfeld_coefficient_mJ_per_K2_per_mol_of_atoms": 0.69, "density_g_per_cm3": 9.49, "volume_Å3_per_atom": 13.73, "magnetic_order": "none", "dimensions_of_bonding": 3, "is_polar": false, "nearest_neighbours_Å": {"Rh–Zn": 2.63, "Pd–Zn": 2.66}, "neighbours": {"Rh": "10 Zn (8 at 2.63 and 2 at 2.71 Å) and 2 Pd at 2.84 Å [cuboctahedron]", "Pd": "10 Zn (8 at 2.66 and 2 at 2.72 Å) and 2 Rh at 2.84 Å [cuboctahedron]", "Zn1": "3 Rh (2 at 2.63 and 1 at 2.71 Å), 7 Zn at 2.64 to 2.90 Å and 2 Pd at 2.66 Å [cuboctahedron]", "Zn2": "2 Rh at 2.63 Å, 7 Zn at 2.64 to 2.90 Å and 3 Pd (2 at 2.66 and 1 at 2.72 Å) [cuboctahedron]"}, "shortest_distances_of_other_pairs_Å": {"Rh–Rh": 3.59, "Pd–Pd": 3.59}, "lowest_mixture_of_other_formulas": [{"formula": "RhZn3", "space_group": "I4/mmm", "share_of_atoms": 0.667, "formation_energy_eV_per_atom": -0.386, "structure_is_from": "Alexandria"}, {"formula": "PdZn", "space_group": "P4/mmm", "share_of_atoms": 0.333, "formation_energy_eV_per_atom": -0.596, "structure_is_from": "the Materials Project"}], "energy_above_that_mixture_meV_per_atom": 64}, "notes_on_the_results": {"notes": ["DFT reaches this structure both by itself and after a learned potential has taken the relaxation's first steps. No distortion of lower symmetry was looked for, except any that an order of spins or orbitals brings, so the crystal may be unstable against one.", "No lower state came from starting with parallel or opposed spins."]}, "run_times": {"relaxation_and_ground_state": ["The learned potential PET-MAD, first guess at the structure, which DFT may not use (6 atoms): 10 s on 4 vCPUs (Intel Xeon).", "r²SCAN single point, 8 runs (6 atoms): from 8 s (450 k-points, light settings) to 17 s (450 k-points, spin-polarised, light settings) on 4 vCPUs (AMD EPYC), summing to 94 s.", "r²SCAN single point, 6 runs: from 10 s to 16 s (both of those: 12 atoms, 200 k-points, spin-polarised, light settings) on 16 vCPUs (AMD EPYC), summing to 75 s.", "r²SCAN relaxation, 3 runs (6 atoms): from 12 s (525 k-points, 7 steps) to 24 s (1,323 k-points, 6 steps) on 16 vCPUs (AMD EPYC), summing to 55 s.", "r²SCAN relaxation (6 atoms, 192 k-points, 5 steps): 13 s on 4 vCPUs (AMD EPYC).", "r²SCAN single point with band energies (6 atoms, 576 k-points, bands at 766 k-points): 11 s on 16 vCPUs (AMD EPYC).", "Together these used 45 vCPU-minutes."]}}